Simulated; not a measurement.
{"formula": "La2Ir2Zn", "space_group": "C2/c", "property": "relaxed structure and formation energy", "method": {"name": "r²SCAN", "program": "our DFT code", "known_error": "On alloys and other crystals with few anions or none in our tests, it missed measured formation enthalpies by 0.05 eV per atom and volumes by 1.5% on average. Its competing phases and elements may have used any of our builds. Put on one zero, their energies agreed within 0.13 meV per atom in nine of ten, but about one magnetic run in fifty ended in another state."}, "notes": ["A learned potential took the relaxation's first steps, and DFT finished it. No distortion of lower symmetry was looked for, except any that an order of spins or orbitals brings, so the crystal may be unstable against one.", "The values with spin–orbit coupling rest on a further run, with no atom moved. All the others leave it out. In our tests on six compounds, our DFT code and VASP differed by 0.01 eV per atom on average in the coupling's effect on the formation energy.", "The hull is built from a list of measured and predicted phases of these elements, in the same method. Most of those were relaxed by a learned potential and then loosely by DFT, which in a few left the potential's cell as it was.", "In our tests the cohesive energies of 22 transition metals missed by 0.4 eV per atom on average, and a compound carries its elements' errors in proportion.", "The states at the Fermi level are averaged over about 0.1 eV.", "The formation energy is relative to double hcp La, fcc Ir and hcp Zn.", "Our list of phases has no other structure of this formula, so none was compared."], "structure": {"cell": {"a": 10.095, "b": 5.631, "c": 8.184, "beta": 107.34}, "sites": [["La", "8f", 0.1461, 0.1513, 0.1478], ["Ir", "8f", 0.1347, 0.3495, 0.5221], ["Zn", "4e", 0, 0.6202, 0.25]], "relaxed_in": "r²SCAN", "before_relaxation": {"source": "a calculated one from the Open Quantum Materials Database", "space_group": "C2/c", "cell": {"a": 10.13, "b": 5.643, "c": 8.217, "beta": 107.19}, "sites": [["La", "8f", 0.146, 0.151, 0.1478], ["Ir", "8f", 0.1355, 0.3505, 0.5209], ["Zn", "4e", 0, 0.6261, 0.25]]}}, "values": {"formation_energy_eV_per_atom": -0.731, "energy_above_hull_meV_per_atom": 0, "cohesive_energy_eV_per_atom": 5.45, "band_gap_eV": 0.0, "states_at_fermi_level_per_eV_per_atom": 0.38, "unenhanced_sommerfeld_coefficient_mJ_per_K2_per_mol_of_atoms": 0.9, "density_g_per_cm3": 10.88, "volume_Å3_per_atom": 22.2, "magnetic_order": "none", "formation_energy_with_spin_orbit_eV_per_atom": -0.714, "band_gap_with_spin_orbit_eV": 0.0, "states_at_fermi_level_with_spin_orbit_per_eV_per_atom": 0.36, "dimensions_of_bonding": 3, "is_polar": false, "nearest_neighbours_Å": {"Ir–Zn": 2.62, "La–Ir": 2.94}, "neighbours": {"La": "6 Ir at 2.94 to 3.40 Å, 4 Zn at 3.25 to 3.54 Å and 5 La at 3.61 to 3.81 Å", "Ir": "2 Zn at 2.62 and 2.71 Å, 2 Ir at 2.70 and 3.13 Å and 6 La at 2.94 to 3.40 Å", "Zn": "4 Ir (2 at 2.62 and 2 at 2.71 Å) and 8 La at 3.25 to 3.54 Å [distorted icosahedron]"}, "lowest_mixture_of_other_formulas": [{"formula": "LaIrZn", "space_group": "Pnma", "share_of_atoms": 0.6, "formation_energy_eV_per_atom": -0.681, "structure_is_by_analogy": true}, {"formula": "LaIr", "space_group": "P6_3/mmc", "share_of_atoms": 0.4, "formation_energy_eV_per_atom": -0.8, "structure_is_from": "Alexandria"}], "energy_above_that_mixture_meV_per_atom": -2}, "notes_on_the_results": {"notes": ["The relaxed crystal is itself among the listed phases, one from OQMD.", "No lower state came from starting with parallel spins."]}, "run_times": {"relaxation_and_ground_state": ["The learned potential PET-MAD, first guess at the structure, which DFT may not use (10 atoms): 17 s on 4 vCPUs (AMD EPYC).", "Our DFT code, r²SCAN single point, 2 runs (10 atoms): 18 s (192 k-points, light settings) and 22 s (48 k-points, spin-polarised) on 4 vCPUs (AMD EPYC).", "Our DFT code, r²SCAN single point, 3 runs (10 atoms): from 12 s to 16 s (both of those: 192 k-points, spin-polarised, light settings) on 16 vCPUs (AMD EPYC), summing to 41 s.", "Our DFT code, r²SCAN relaxation (10 atoms, 192 k-points, 7 steps): 19 s on 16 vCPUs (AMD EPYC).", "Our DFT code, r²SCAN single point with band energies (10 atoms, 200 k-points, bands at 297 k-points): 22 s on 16 vCPUs (AMD EPYC).", "Our DFT code, r²SCAN single point with density of states (10 atoms, 90 k-points, 720-point k-mesh for the density of states): 9 s on 16 vCPUs (AMD EPYC).", "Our DFT code, r²SCAN+SOC single point with density of states (10 atoms, 90 k-points, 720-point k-mesh for the density of states): 55 s on 16 vCPUs (AMD EPYC).", "Together these used 43 vCPU-minutes."]}}